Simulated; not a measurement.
{"formula": "TaSiTe", "space_group": "P4/nmm", "property": "one free layer's structure and bands, and the energy to peel it off the crystal", "method": {"name": "r²SCAN+rVV10", "program": "dft", "known_error": "In our tests its exfoliation energies lay within the wide scatter of measurements for three crystals and 35% under the one measurement for a fourth, and of gapless layers only graphene has been compared, whose work function it put 0.3 eV too low."}, "notes": ["The layer's values leave out spin–orbit coupling.", "The shortest contact between the crystal's layers is Te–Te.", "The layer was relaxed with about 14 Å of vacuum between its images, keeping its symmetry, and wasn't tested for distortions or unstable vibrations. Its cell is converged to about 0.3% by its stress, with any steps made between relaxations in fixed cells.", "The space group and the ground state are the bulk crystal's, as are the sizes of the errors in the later notes, though their warnings about the method hold for the layer too."], "structure": {"free_layer": {"layer_group_in_its_standard_setting": "p4/nmm", "cell": {"a": 3.517, "b": 3.517, "gamma": 90.0}, "columns": ["element", "x", "y", "height_Å"], "atoms": [["Ta", 0.5, 0.5, -1.95], ["Ta", 0.0, 0.0, 1.95], ["Si", 0.0, 0.5, 0.0], ["Si", 0.5, 0.0, 0.0], ["Te", 0.0, 0.0, -3.41], ["Te", 0.5, 0.5, 3.41]], "relaxed_in": "r²SCAN+rVV10"}, "bulk_crystal": {"origin_choice": 2, "cell": {"a": 3.517, "c": 10.178}, "sites": [["Ta", "2c", 0.25, 0.25, 0.1915], ["Si", "2a", 0.75, 0.25, 0], ["Te", "2c", 0.25, 0.25, 0.665]], "relaxed_in": "r²SCAN+rVV10", "starting_structure": "a calculated one from the Alexandria database"}}, "values": {"exfoliation_energy_meV_per_Å2": 27.4, "exfoliation_energy_meV_per_atom": 56, "layer_band_gap_eV": 0.0, "layer_states_at_fermi_level_per_eV_per_atom": 0.39, "layer_work_function_eV": 4.34, "layer_magnetic_order": "none", "layer_thickness_between_outermost_nuclei_Å": 6.82, "layer_strain_when_freed_percent": 0.0, "layer_spacing_in_the_crystal_Å": 10.18, "shortest_contact_between_layers_Å": 4.18}, "ground_state": {"method": "r²SCAN+rVV10", "program": "dft", "energy_above_hull_meV_per_atom": 57, "magnetic_order": "none"}, "run_times": {"this_property": ["r²SCAN+rVV10 single point, 2 runs (6 atoms, 1,792 k-points): 12 to 13 s each on 16 vCPUs (AMD EPYC).", "r²SCAN+rVV10 single point, 4 runs (6 atoms, 256 k-points, cell with vacuum): from 12 s to 21 s (spin-polarised) on 4 vCPUs, summing to 64 s.", "r²SCAN+rVV10 relaxation in a fixed cell, 2 runs (6 atoms, 256 k-points, cell with vacuum): 9 s (5 steps) and 10 s (4 steps) on 16 vCPUs (AMD EPYC).", "r²SCAN+rVV10 single point with band energies (6 atoms, 256 k-points, bands at 100 k-points, cell with vacuum): 10 s on 16 vCPUs (AMD EPYC).", "Together these used 19 vCPU-minutes."]}}